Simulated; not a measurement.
{"formula": "Na2EuF6", "space_group": "Amm2", "property": "orbital make-up of the electronic states", "method": {"name": "r²SCAN, with Löwdin's projections of the states", "program": "our DFT code", "known_error": "In our tests on 61 crystals, our DFT code and VASP agreed within 0.05 eV on a centre and 1 point on a share nine times in ten, but another choice of orbitals often changes a share by 10 to 60% of itself, and typically moves a centre by 0.1 eV, or by 0.3 for an early metal's d and 0.7 for a metal's p."}, "notes": ["Our DFT code projects the states on free atoms' orbitals, made orthogonal by Löwdin's method, and our own script averages over energy, so counts and shares are approximate.", "A shell's centre is the mean energy of the middle 80% of its filled states, over all its element's atoms, and its marks are the means around their 10% and 90% points. Its count includes its share of the bonds, so a formally empty shell has one too.", "What a shell has below the lowest energy that is counted, as in the 2s bands of N, O and F, is left out, so its count can be short.", "Energies are from the valence-band top, and states are counted down to −12 eV. A shell may have gaps between its marks, so its centre is a mean and needn't be a level. Weight in a distant band can pull a mark far out, and the centre too.", "The shares of the highest filled and the lowest empty state are means over any states that are degenerate with them. Those within 0.3 eV can differ, since a flatter band nearby can outweigh that state.", "The rest of the states lies in shells that aren't named, such as most elements' outer s, or in no orbital, as between the atoms. Most metals' empty p shells aren't projected on, so their neighbours' counts and shares take in part of that weight.", "The d shell of Eu is wide enough to take in part of the neighbours' states, so its weight in the filled states can be too high.", "These states are calculated without spin–orbit coupling, which would split Eu 4f.", "The remaining notes are on the crystal's structure and ground state.", "r²SCAN puts Eu's filled 4f levels too high, which narrows the gap of a compound of divalent Eu or closes it, and its volume can be 5% too small. It also binds trivalent Eu too weakly, by about 0.6 eV for each Eu atom beyond its usual error, in our test against measurement.", "Beside the open 4f shell of trivalent Ce, Eu or Yb, the gap in r²SCAN usually opens at the 4f levels, and was 4 to 8 times too narrow in our tests on five oxides.", "r²SCAN can choose the wrong magnetic order, or give one to a crystal that really has none."], "caution": "The crystal's structure or ground state is in some doubt; see the notes after the results.", "structure": {"cell": {"a": 3.6, "b": 10.256, "c": 5.932}, "sites": [["Na", "4d", 0, 0.1669, 0], ["Eu", "2b", 0.5, 0, 0.4993], ["F", "2a", 0, 0, 0.7513], ["F", "2b", 0.5, 0, 0.1245], ["F", "4d", 0, 0.125, 0.3728], ["F", "4e", 0.5, 0.196, 0.6665]], "relaxed_in": "r²SCAN", "starting_structure": "a guess, made by putting other elements into another crystal's structure, and relaxing or resizing it with learned potentials"}, "values": {"filled_shells": {"Eu 5d": {"electrons_per_atom": 1.0, "centre_eV": -2.45, "lower_mark_eV": -3.0, "upper_mark_eV": -1.1}, "Eu 4f": {"electrons_per_atom": 5.9, "centre_eV": -1.57, "lower_mark_eV": -2.4, "upper_mark_eV": -0.5}, "F 2p": {"electrons_per_atom": 5.5, "centre_eV": -1.36, "lower_mark_eV": -2.7, "upper_mark_eV": -0.3}}, "shares_within_0.3_eV_of_the_valence_band_top_percent": {"F 2p": 93, "Eu 4f": 6, "the rest": 1}, "shares_within_0.3_eV_of_the_conduction_band_bottom_percent": {"Eu 4f": 59, "F 2p": 38, "Eu 5d": 1, "the rest": 2}, "shares_of_the_highest_filled_state_percent": {"F 2p": 92, "Eu 4f": 7, "the rest": 1}, "shares_of_the_lowest_empty_state_percent": {"Eu 4f": 73, "F 2p": 24, "the rest": 2}, "other_spins_edge_below_the_valence_band_top_eV": 0.19, "other_spins_edge_above_the_conduction_band_bottom_eV": 3.99, "top_and_bottom_have_opposite_spins": false}, "ground_state": {"method": "r²SCAN", "program": "our DFT code", "energy_above_hull_meV_per_atom": 38, "magnetic_order": "ferromagnetic"}, "notes_on_the_results": {"notes": ["The remaining notes are on the crystal's structure and ground state.", "The crystal's relaxation began in space group P321 with 9 atoms in the primitive cell, and didn't keep that symmetry.", "Its Eu has a moment of about 6 μB, which marks it as trivalent, or nearly so. The real trivalent ion has no moment in its ground state, since its orbital moment, which is left out here, cancels its spin. r²SCAN also puts its one empty majority-spin 4f level at or just above the Fermi level, which closes any real gap or makes it far too narrow."]}, "run_times": {"this_property": ["Our DFT code, r²SCAN single point with density of states (9 atoms, 490 k-points, 1,815-point k-mesh for the density of states, spin-polarised): 46 s on 16 vCPUs (AMD EPYC)."]}}